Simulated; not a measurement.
{"formula": "Mg2SiO4", "space_group": "Cmc2_1", "property": "point defect", "of": {"defect": "Al on Mg's site", "site": ["Mg", "4a", 0, 0.3613, 0.169]}, "method": {"name": "r²SCAN supercell at one k-point, searched from several starting structures in PBEsol, corrected for its size, and set against HSE06's band edges", "program": "VASP 6.6.1, with our DFT code for the band edges and the permittivity, and pydefect 0.10.1 for the correction"}, "notes": ["Charges from +1 to −1 were calculated, in a supercell of 112 atoms whose images lie 10.9 Å apart. There, at one mean-value k-point, away from Γ, VASP relaxed twelve defect structures with PBEsol, and then, with r²SCAN, the best at each charge that the defect held. A relaxation stops, often at its first step in the second functional, once it is predicted to gain under 4 meV more in the first or 8 meV in the second, and that gain is counted. One that runs out of steps may have up to 50 meV left. The size correction (after Kumagai and Oba) uses a static permittivity of 10.6 to 18.4 by axis. Of two sites it is on the one that is lowest at a charge of +1, by 0.49 eV in PBEsol. Its other charges were started only there, and on another site its levels may differ.", "The remaining notes are on the crystal's structure and ground state.", "The gap in r²SCAN is typically 20 to 30% too narrow, by our tests."], "caution": "Some of these results are doubtful; see the notes after them.", "values": {"host_band_gap_eV": 6.74, "stable_charges": [1, -1], "further_charges_may_be_stable": true, "transition_levels": [{"charges": "+1/-1", "above_valence_band_eV": 5.88, "below_conduction_band_eV": 0.87}], "formation_energy_with_fermi_level_at_valence_band_top_eV": {"+1": -3.5, "-1": 8.25}, "formation_energy_with_fermi_level_in_mid_gap_eV": -0.13, "growth_for_these_energies": {"favours_the_defect": "most", "chemical_potentials_from_elements_at_0_K_eV": {"Al": -1.39, "Mg": -1.35}, "in_equilibrium_with": ["the phases into which the crystal would decompose, in its place", "elemental Si", "solid Mg₁₄Si₅O₂₄", "solid MgSiO₃ from the Materials Project", "solid MgAl₂O₄ from the Materials Project"]}}, "structure": {"cell": {"a": 2.765, "b": 9.376, "c": 9.366}, "sites": [["Mg", "4a", 0, 0.1091, 0], ["Mg", "4a", 0, 0.3613, 0.169], ["Si", "4a", 0, 0.373, 0.8143], ["O", "4a", 0, 0.0061, 0.253], ["O", "4a", 0, 0.2477, 0.361], ["O", "4a", 0, 0.2946, 0.642], ["O", "4a", 0, 0.4548, 0.9776]], "relaxed_in": "r²SCAN", "starting_structure": "a calculated one from the Materials Project"}, "ground_state": {"method": "r²SCAN", "program": "our DFT code", "energy_above_hull_meV_per_atom": 208, "magnetic_order": "none"}, "notes_on_the_results": {"notes": ["Aligned by the mean electrostatic potential, HSE06's valence-band top lies 0.91 eV below r²SCAN's, and its conduction-band bottom 0.12 eV above r²SCAN's, whose gap is 5.71 eV with the supercell's settings. Unless it is said below, a deep level stays put while those edges move, so its depth changes by that edge's shift.", "The level (+1/−1) takes more than one electron at once, but there the charge 0 lies 0.06 eV higher with its electron self-trapped (and its self-interaction taken out), so near that a negative U isn't shown.", "At a charge of +1, it has 6 O at 1.89 to 1.98 Å, where Mg had 6 O at 2.00 to 2.09 Å. At a charge of −1, it has 4 O at 1.79 to 2.26 Å, where Mg had 6 O at 2.00 to 2.09 Å (of which 2 O are now 2.69 Å away), and lies 0.3 Å off the site, and one Si atom has moved 0.9 Å towards the defect's site.", "Lower forms of this crystal don't count as competing phases. So where a listed phase is only such a form with defects in it, as judged by its atoms' distances to their neighbours, its energy is raised by this crystal's height above that form. These energies put the crystal 180 meV per atom above its competing phases of other formulas, so it is taken as level with them, which narrows the chemical potentials' range or fixes them.", "The following capture's numbers are only for information, and aren't settled, since one of its two states is never stable. At a charge of 0 the defect can capture a hole from the valence-band top, which frees 5.93 eV. The atoms then move, by 4.0 amu^½ Å in mass-weighted distance, and give 2.79 eV to phonons, so the emission peaks at 3.14 eV. Of that relaxation, 0.48 eV is the correction for the cell's size, mostly for the ions' polarisation beyond it. The motion and its forces are only those within the cell. By the forces that set off that motion, the phonons' mean energy is 61 meV, and so the Huang–Rhys factor is 46. That makes the band 0.97 eV wide at half its height in the cold, and 1.07 eV at 300 K. The two states' parabolas cross 0.88 eV up, which is the classical barrier to capture without light. Any error in HSE06's gap passes into these energies. This capture is at the level (+1/0), 5.93 eV above the valence-band top and 0.81 eV below the conduction-band bottom. That isn't among the levels above, since the state at a charge of 0 misses being stable by 0.06 eV where it comes nearest. In that state the electron traps itself. 36% of its orbital is on one Si, with 50% in all on four O nearby. The Si's 6 bonds to O, of 1.71 to 1.86 Å, change by between −0.11 and +0.64 Å. The Si moves 0.24 Å relative to those neighbours. A bond breaks between one O and one Si, which part from 1.84 to 2.48 Å.", "With the Fermi level at the valence-band top, the formation energy is 2.43 eV at a charge of 0. By these runs that charge is never stable.", "O₂ is taken as no richer than at 1000 K and 1 bar, and all else is at 0 K. With the Fermi level less than 3.50 eV above the valence-band top its energy is below zero, so it would form until it had pushed the Fermi level back. No growth is in equilibrium with so unstable a crystal. Its own atoms' chemical potentials are on average 0.18 eV higher than those that are used, and one element's may be many times that, which would shift the formation energies, but not the levels.", "Only the nearest neighbours are listed, so longer bonds may be left out. HSE06 often makes so wide a gap too narrow, by a few tenths of an eV or, in the widest, by over 2 eV, so levels may lie further from one edge or both than is given, and one just inside the true gap may be missed. The edges' error also passes into the formation energies of charged states, and of those with a shallow or localised carrier.", "The remaining notes are on the crystal's structure and ground state.", "The crystal lies 208 meV per atom above another structure of this formula, a measured one (COD 9014297) in space group Pnma."], "on_the_method": {"known_error": "Twenty donors' levels were 0.15 eV from measured ones on average, but the seven deeper than 0.1 eV were 0.4 off and the worst 1.4; formation energies were 0.5 eV off for Schottky and Frenkel pairs, nearly all in halides, and a like calculation of neutral oxygen vacancies was 0.8 eV off."}}, "run_times": {"this_property": ["Our DFT code, r²SCAN single point (14 atoms, 80 k-points): 11 s on 4 vCPUs (AMD EPYC).", "Our DFT code, HSE06 single point with band energies (14 atoms, 40 k-points, bands at 1 k-point): 22 s on 16 vCPUs (AMD EPYC).", "Our DFT code, r²SCAN single point with band energies (14 atoms, 225 k-points, bands at 4 k-points): 17 s on 4 vCPUs (AMD EPYC).", "Our DFT code, r²SCAN DFPT Γ-point phonons, permittivity and Born charges with their ground state (14 atoms, 80 k-points, further k-points of its own for the field's response): 29 s on 16 vCPUs (AMD EPYC).", "pydefect, finite-size charge corrections, 15 runs: 2 to 3 s each on 4 vCPUs (AMD EPYC), summing to 37 s.", "Its runs, timed or not, include those on the perfect crystal, and any on an element, but not those behind its hull of competing phases."]}}